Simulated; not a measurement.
{"material": "amorphous B₆₈H₃₂ at 1.469 g/cm³", "nominal_atomic_percent": {"B": 68.0, "H": 32.0}, "how_its_cells_were_made": "Learned potentials (NEPs) cooled 6 melts of about 128 atoms (starting temperature 2000 to 2300 K) at 4.3 to 18 K/ps, at the stated density. Of several coolings of each, the amorphous one of lowest energy was annealed by the learned potential PET-MAD. The amorphous ones were 6 from NEP89. VASP, in r²SCAN+rVV10 without spin, then relaxed each glass's atoms at 0 K. Springs hindered gas molecules from forming while it was hot. The density is an input. So fast a quench leaves far more dangling bonds than a real film has, and the composition may really crystallise or unmix.", "cells": 5, "density": {"method": "It's an input.", "g_per_cm3": 1.47}, "pressure": {"method": "The static pressure at that density, in r²SCAN+rVV10 by our DFT code.", "known_error": "It was within 1.5 GPa of VASP's in 19 films. It depends on the quench, and isn't a prediction of a deposited film's stress.", "gpa": 0.0}, "thermal_conductivity": {"method": "Calculated by the harmonic theory of Allen and Feldman, in r²SCAN+rVV10 without spin, by our plane-wave PAW DFT code. That relaxed each cell's atoms again at its volume, to 0.003 eV/Å, and found its force constants by perturbation theory, at 500 eV and the k-point (¼, ¼, ¼). They were interpolated to 4×4×4 wavevectors, with the long-ranged forces of the Born charges. Those forces are left out in cells 2, 3 and 5, and the levels there are smeared by 0.05 eV. A mode's diffusivity sums its couplings to the others by the heat flux, and we gave that sum's delta function a Gaussian's standard deviation of 1.9 to 2 meV, which is four spacings of the lower half of the modes. The modes have Bose–Einstein statistics, and the structure is frozen at every temperature. Anharmonicity, the long free paths of sound waves, any electrons' heat and a film's interfaces are left out.", "known_error": "It failed its check, and can read far too low. For 17 films of silicon nitride, silicon and carbon at room temperature, it gave a median 0.7 of the measured value, and 0.4 to 1.0 for eight in ten. It told them apart no better than one constant does. Hydrogenated silicon came out at a third of the measured value, and a bulk diamond-like carbon at under a tenth. Three carbon films read 0.8 to 1.5 at room temperature, and 0.4 to 0.9 at 100 K.", "numerical_tests": "In tests on ten networks' cells, more k-points moved the value at 300 K by 1% or less, and the Born charges' forces by up to 3%. Twice the atoms raised silicon's by 11%. VASP's force constants, with our own sum, agreed within about 1% in one cell.", "cautions": ["Some of these results are doubtful; see the notes after them."], "at_300_k_w_per_m_k": 0.488, "its_standard_error_over_the_cells": 0.02, "by_cell_at_300_k_w_per_m_k": {"1": 0.473, "2": 0.475, "3": 0.48, "4": 0.458, "5": 0.554}, "thermal_diffusivity_at_300_k_mm2_per_s": 0.247, "by_temperature_w_per_m_k": {"100 K": 0.2, "150 K": 0.285, "200 K": 0.363, "250 K": 0.431, "300 K": 0.488, "400 K": 0.571, "500 K": 0.624, "600 K": 0.659}, "notes_on_the_results": {"cautions": ["In every cell, halving or doubling the Gaussian changes the value at 100 K by 15 to 24%.", "Cell 3: Its response to a field was very uneven, or off by over 10% by the program's estimate, so it was run again without the field."]}}, "minimum_thermal_conductivity": {"method": "Cahill and Pohl's formula, for comparison, with the speeds of sound from Voigt's averages of VASP's r²SCAN+rVV10 elastic constants. For those a learned potential proposed how the ions follow a strain.", "known_error": "For 17 films, the value at 300 K was a median 0.75 of the measured one, and 0.55 to 1.5 for eight in ten. It told them apart no better than one constant does.", "longitudinal_and_transverse_speeds_km_per_s": [7.74, 4.82], "at_300_k_w_per_m_k": 1.6, "at_high_temperature_w_per_m_k": 2.3}, "thermodynamics": {"method": "Our harmonic sums over the same r²SCAN+rVV10 modes of our DFT code, at constant volume.", "known_error": "They weren't checked against measurements. They leave out anharmonicity, expansion, the glass transition and the configurational entropy.", "heat_capacity_j_per_g_k": {"100 K": 0.221, "150 K": 0.459, "200 K": 0.754, "250 K": 1.06, "300 K": 1.34, "400 K": 1.79, "500 K": 2.1, "600 K": 2.32}, "vibrational_entropy_at_300_k_j_per_k_and_mole_of_atoms": 6.44, "zero_point_energy_mev_per_atom": 166.0}, "vibrations": {"method": "Our sums over the same harmonic r²SCAN+rVV10 modes and Allen–Feldman diffusivities of our DFT code, with the cells pooled. A participation ratio is 1 where all atoms share a mode's energy equally.", "known_error": "They weren't checked against measurements. In four cells of various glasses, VASP's wavenumbers agreed within about 5 cm⁻¹ (root mean square). So small a cell describes the lowest band poorly, and overstates a localised mode's participation ratio.", "columns": ["per cent of the modes", "their mean diffusivity in mm²/s", "per cent of the conductivity at 300 K", "their mean participation ratio at Γ", "per cent of the infrared intensity at Γ, by the Born charges of cells 1 and 4"], "by_wavenumber_per_cm": {"0 to 200": [4.6, 0.863, 37.5, 0.34, 1.6], "200 to 400": [9.9, 0.303, 24.9, 0.31, 5.5], "400 to 600": [17.3, 0.161, 17.1, 0.32, 11.6], "600 to 800": [22.5, 0.133, 12.7, 0.35, 14.5], "800 to 1000": [27.7, 0.104, 7.4, 0.27, 18.1], "1000 to 1200": [6.6, 0.04, 0.5, 0.11, 7.1], "1200 to 1400": [0.5, 0.001, 0.0, 0.03, 0.2], "1400 to 1600": [0.3, 0.0, 0.0, 0.01, 1.7], "1600 to 1800": [0.1, 0.0, 0.0, 0.01, 0.0], "1800 to 2000": [0.2, 0.0, 0.0, 0.01, 1.3], "2000 to 2200": [0.3, 0.04, 0.0, 0.01, 22.7], "2200 to 2400": [0.1, 0.0, 0.0, 0.01, 0.5], "2400 to 2600": [1.1, 0.001, 0.0, 0.01, 3.5], "2600 to 2800": [8.9, 0.004, 0.0, 0.02, 11.7]}}, "notes_on_the_results": {"remarks": ["At this density 1 of the 6 melts ended with a large hole, or with no network that runs through the cell in all three directions, and is left out."]}, "run_times": ["r²SCAN+rVV10 relaxation, perturbation theory with a field and Allen–Feldman sums in our DFT code, 3 runs (128 atoms): 587 to 681 s each on 16 vCPUs (AMD EPYC).", "r²SCAN+rVV10 relaxation, perturbation theory and Allen–Feldman sums in our DFT code, 3 runs (128 atoms): 295 to 501 s each on 16 vCPUs (AMD EPYC)."]}